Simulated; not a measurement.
{"formula": "TaCu5Au4", "space_group": "P4/mmm", "property": "electric field gradients and quadrupole couplings", "method": {"name": "r²SCAN", "program": "dft", "known_error": "These runs use's own PAW data, which differ from the ground state's."}, "notes": ["The gradients are for atoms at rest. Vzz is the tensor's principal value of largest size. A coupling is the size of eQVzz/h, for the isotope's tabulated quadrupole moment Q (Stone, IAEA, INDC(NDS)-0833, 2021). A site's number counts its element's sites in the structure's order.", "Spin–orbit coupling is left out, which can move the gradients at and beside Ta and Au. In our tests it moved some heavy elements' by next to nothing, and Bi's in Bi₂Se₃ by over half."], "caution": "Some of these results are doubtful; see the notes after them.", "values": {"sites": {"Ta": {"Vzz_1e21_V_per_m2": 8.57, "asymmetry": 0.0, "isotope": "181Ta", "quadrupole_coupling_size_MHz": 657, "highest_NQR_line_MHz": 141}, "Cu1": {"Vzz_1e21_V_per_m2": 0.21, "asymmetry": 0.0, "isotope": "63Cu", "quadrupole_coupling_size_MHz": 1.13, "highest_NQR_line_MHz": 0.566}, "Cu2": {"Vzz_1e21_V_per_m2": 0.56, "asymmetry": 0.0, "isotope": "63Cu", "quadrupole_coupling_size_MHz": 2.99, "highest_NQR_line_MHz": 1.5}, "Cu3": {"Vzz_1e21_V_per_m2": 0.29, "asymmetry": 0.0, "isotope": "63Cu", "quadrupole_coupling_size_MHz": 1.52, "highest_NQR_line_MHz": 0.76}, "Au1": {"Vzz_1e21_V_per_m2": -7.03, "asymmetry": 0.0, "Vzz_axis": "along c (along its bonds to Au and Ta)", "isotope": "197Au", "quadrupole_coupling_size_MHz": 93.0, "highest_NQR_line_MHz": 46.5}, "Au2": {"Vzz_1e21_V_per_m2": -7.19, "asymmetry": 0.0, "Vzz_axis": "along c (towards a neighbouring Au)", "isotope": "197Au", "quadrupole_coupling_size_MHz": 95.1, "highest_NQR_line_MHz": 47.5}}}, "structure": {"cell": {"a": 3.166, "c": 14.482}, "sites": [["Ta", "1a", 0, 0, 0], ["Cu", "1d", 0.5, 0.5, 0.5], ["Cu", "2h", 0.5, 0.5, 0.1022], ["Cu", "2h", 0.5, 0.5, 0.3011], ["Au", "2g", 0, 0, 0.1997], ["Au", "2g", 0, 0, 0.4001]], "relaxed_in": "r²SCAN", "starting_structure": "a calculated one from the Alexandria database"}, "ground_state": {"method": "r²SCAN", "program": "dft", "energy_above_hull_meV_per_atom": 61, "magnetic_order": "none"}, "notes_on_the_results": {"notes": ["By Löwdin's projections in the DFT code, Au1's d orbitals hold 9.72 electrons, and dxy + dx²−y² − (dxz + dyz)/2 − dz² is +0.07, with z along the axis of Vzz; Au2's d orbitals hold 9.76 electrons, and dxy + dx²−y² − (dxz + dyz)/2 − dz² is +0.02, with z along the axis of Vzz. These counts move charge from anions to cations, so they compare only between sites with like neighbours, and to about 0.03 electron. A positive imbalance makes Vzz more positive, but uneven p orbitals, which aren't counted, often outweigh it.", "The gradient at Au1 and Au2 is less sure than the known error says. Those of linear gold(I) were 11 to 38% too small, and those of square-planar gold(III) up to 1.9 mm/s off, most of all where the measured one is near zero.", "At Ta, Cu1, Cu2 and Cu3, a coarser mesh of k-points may change the gradient by up to a quarter, or by 0.04 × 10²¹ V/m² where it is small."]}, "run_times": {"this_property": ["r²SCAN single point with electric field gradients (10 atoms, 2,592 k-points): 1.8 min on 4 vCPUs (Intel Xeon).", "r²SCAN single point with electric field gradients on a coarser k-mesh as a check (10 atoms, 1,176 k-points): 2.3 min on 4 vCPUs (Intel Xeon).", "r²SCAN single point (10 atoms, 676 k-points): 63 s on 4 vCPUs (Intel Xeon).", "Together these used 20 vCPU-minutes."]}}